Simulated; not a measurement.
{"material": "amorphous SiO₂/largely crystalline HfO₂ with an oxide layer of 75% Mo and 25% Dy", "family": "dipole layers between amorphous silica and largely crystalline hafnia", "design": {"dopant": "Mo", "codopant": "Dy", "share": 25}, "added_cations_1e14_per_cm2": {"Dy": 1.81, "Mo": 5.44}, "method": "Learned potentials made this structure. NEP89 quenched the two films, and PET-MAD relaxed them, and then, with every mass set to 25 u, melted the middle of the stack at 5000 K, held it at 3200 K for 4.5 ps, cooled it to 1400 K in 9 ps and then to 100 K, and relaxed it. r²SCAN in our DFT code at 500 eV (PAW, Γ point, dipole correction) then relaxed it for up to 12 steps, towards 0.12 eV/Å. Atoms tagged 0 stayed where the potentials put them, and those tagged 2 moved as one body. The undoped stacks' and crystalline oxides' values were calculated beforehand in our DFT code, with the same PAW files. A threshold shift is the vacuum step of a blank, which is the same stack with a layer of HfO₂, less this stack's. The learned potential is poor for open 4f shells, so it melted Y in place of Dy, and only the DFT relaxation tells the two apart. There Dy is trivalent, with its 4f electrons held in the core, so their levels are left out of the gap.", "check_against_measurements": "This method missed its check: for six elements, differences between mean shifts were 0.32 V off, where 0.25 was allowed and predicting no change gives 0.44. That supports a large change's direction, and not its size. The other quantities are unchecked. Measured with Dy alone, in other stacks: about −0.25 V from a 1 nm cap, of which an unknown share reached the interface (Van Elshocht et al., Journal of Vacuum Science and Technology B 27, 209, 2009). No measured shift was compared for Mo.", "limits": "There is no silicon channel, gate metal or fixed charge, and the layer was put at the interface by hand. The potentials have no explicit long-range electrostatics. PET-MAD's energies favour large dipoles more than r²SCAN's do, so it probably exaggerates differences between layers. The slab's free faces can set its gap. The melt's height is fixed by an assumed volume for each oxide, which the added thickness mostly repeats.", "note": "This is one small glass. Its step scatters from glass to glass by 0.6 to 1.2 V, depending on the layer, so only the mean of many is a prediction. A state's shares are as our DFT code divides it among the atoms, and another division would give other shares.", "caution": "Some of these results are doubtful; see the notes after them.", "zero_of_the_shifts": "The blank only adds HfO₂ to HfO₂, which should shift nothing, yet its vacuum step lies 0.26 ± 0.05 V from that of the stack with no layer, for an unknown cause. So the zero of these shifts is unsure by about that much, and those from the blank were mostly more negative than the measured ones. This layer's mean shift is negative from the blank and positive from the stack with no layer, so the calculation doesn't show which way it moves a threshold.", "threshold_shift_of_all_cells_V": {"mean": -0.153, "standard_error": 0.077, "cells": 123, "mean_from_the_stack_with_no_layer": 0.105}, "r2SCAN": {"vacuum_step_hafnia_less_silica_eV": -0.039, "slab_gap_eV": 1.077, "highest_filled_state_shares": {"Si": 0.0, "O": 0.97, "Hf": 0.03, "Mo": 0.0, "Dy": 0.0}, "lowest_empty_state_shares": {"Si": 0.0, "O": 0.37, "Hf": 0.04, "Mo": 0.58, "Dy": 0.0}, "threshold_shift_V": -1.379, "largest_force_left_eV_per_angstrom": 0.09, "dopants": {"Dy": {"effective_coordination_number": 5.45, "oxygen_bond_angstrom": 2.287, "share_of_its_oxygens_on_Si": 0.4, "share_of_its_oxygens_on_Hf": 0.6}, "Mo": {"effective_coordination_number": 4.08, "oxygen_bond_angstrom": 1.792, "share_of_its_oxygens_on_Si": 0.19, "share_of_its_oxygens_on_Hf": 0.58}}, "Si_O_Si_bridges": 41, "oxygens_on_one_Si": 13, "O_O_bonds": 0}, "structure_from_the_learned_potentials": {"cell_angstrom": [10.5, 10.5, 30.0], "elements": "Si O O Si Si Si Si O O Si Si O Si O O O O O O Si O O Si O O O O Si O Si O Si O O O O O O Si O O O Si O Si O Si Si O Si O Si Si O O Si O O O O O O O Si O Si O O O O O O O O O Hf Hf Hf O O O Hf O Hf O Hf O Hf Hf Hf O O O Hf O O Hf Hf O O Hf Hf O O O Hf O O Hf O O Hf O O O O O Hf Hf O O Hf O O Hf O O Hf Hf O O O O O O O O O O O Hf O O O O O O O O O Mo Mo O O O O O Dy Mo Mo O O O O O O O Mo O O Dy Mo O", "tags": "00011000001101010111011001100101111101110100111110001101111001001010101012121222221222212211211211212121112211121121212211221222211121121121112211111111111111111111111111111", "positions_angstrom": [[0.76, 0.581, 5.7], [4.452, 4.374, 7.866], [8.65, 3.185, 6.589], [3.854, 3.449, 11.885], [10.051, 4.72, 10.278], [4.683, 7.5, 6.4], [5.706, 1.906, 5.793], [0.191, 9.733, 6.407], [2.17, 0.05, 5.048], [8.631, 1.666, 6.0], [6.244, 7.225, 10.388], [4.677, 7.03, 10.096], [9.533, 9.768, 7.55], [4.139, 5.448, 15.111], [4.379, 6.017, 5.787], [0.485, 3.453, 10.82], [1.183, 1.844, 6.626], [1.658, 0.268, 10.573], [8.561, 6.714, 13.62], [6.382, 1.998, 12.691], [5.341, 3.475, 5.528], [5.726, 10.205, 9.172], [7.116, 6.806, 13.072], [3.704, 10.429, 7.303], [3.813, 7.754, 7.756], [4.121, 10.074, 11.263], [0.081, 6.244, 10.298], [9.352, 4.511, 7.193], [2.787, 3.875, 5.89], [2.838, 4.56, 14.501], [4.206, 8.718, 5.409], [4.9, 4.845, 16.465], [10.186, 10.05, 8.987], [5.88, 7.26, 13.912], [8.886, 4.359, 11.396], [6.363, 0.856, 11.529], [7.197, 1.58, 5.25], [6.467, 8.699, 11.081], [3.24, 4.322, 8.945], [6.772, 6.273, 11.607], [8.646, 0.603, 7.243], [3.815, 4.054, 10.408], [1.56, 3.396, 6.837], [2.054, 3.38, 8.382], [3.32, 7.196, 9.208], [7.663, 8.804, 18.637], [0.923, 7.445, 11.05], [3.133, 0.797, 10.804], [2.178, 7.953, 10.08], [7.62, 7.162, 7.548], [9.89, 1.242, 5.007], [4.726, 0.668, 8.333], [5.688, 10.092, 10.803], [3.15, 1.994, 11.881], [8.622, 8.436, 7.545], [0.137, 10.254, 10.509], [7.144, 6.915, 9.09], [3.8, 1.4, 9.44], [3.066, 4.425, 12.912], [9.582, 4.357, 8.789], [0.354, 4.46, 6.558], [10.489, 8.798, 11.198], [4.675, 0.869, 5.073], [4.265, 4.461, 6.242], [9.779, 0.944, 11.262], [3.661, 10.243, 5.678], [2.592, 5.791, 8.944], [8.454, 5.859, 6.964], [1.253, 6.943, 12.517], [5.608, 1.663, 7.41], [5.412, 3.255, 12.32], [6.298, 7.531, 6.661], [0.644, 9.224, 14.498], [6.547, 1.565, 24.991], [0.981, 1.077, 18.639], [5.109, 1.564, 23.465], [4.752, 7.699, 15.562], [10.364, 5.059, 23.461], [6.221, 10.312, 23.178], [8.992, 5.058, 24.929], [3.695, 6.819, 22.985], [10.359, 1.563, 23.462], [8.11, 4.389, 20.344], [5.106, 8.565, 23.47], [3.693, 10.317, 22.982], [7.694, 10.312, 24.563], [8.953, 3.303, 22.977], [4.377, 1.402, 19.528], [7.697, 6.811, 24.563], [7.697, 3.308, 24.561], [5.634, 3.44, 16.154], [3.825, 4.811, 17.687], [3.735, 8.569, 24.943], [1.262, 3.433, 20.66], [5.069, 8.475, 17.642], [8.947, 6.813, 22.978], [1.247, 6.657, 20.844], [3.028, 8.656, 18.294], [1.295, 8.564, 24.99], [0.11, 5.029, 21.324], [2.444, 6.813, 24.567], [6.812, 2.401, 17.653], [6.23, 3.312, 23.17], [2.558, 9.976, 16.63], [9.522, 9.934, 19.809], [6.713, 3.262, 21.113], [0.98, 3.311, 23.17], [6.552, 5.06, 24.99], [4.132, 4.88, 19.793], [2.821, 6.864, 19.338], [4.631, 1.451, 17.422], [2.446, 3.311, 24.564], [7.941, 2.432, 12.781], [0.773, 8.541, 21.354], [0.973, 6.813, 23.177], [10.417, 2.111, 16.234], [0.971, 10.314, 23.176], [9.142, 4.854, 18.837], [2.442, 10.314, 24.567], [8.987, 8.563, 24.933], [5.365, 4.804, 21.327], [4.33, 1.659, 15.483], [3.737, 1.564, 24.939], [3.702, 3.31, 22.981], [1.021, 10.292, 20.382], [6.222, 6.814, 23.179], [1.3, 5.061, 24.99], [10.358, 8.564, 23.463], [5.113, 5.061, 23.466], [2.999, 7.38, 16.677], [6.946, 9.332, 21.034], [5.794, 6.567, 19.386], [8.943, 10.314, 22.976], [3.115, 2.979, 19.774], [3.132, 10.257, 19.719], [6.547, 8.562, 24.993], [7.872, 1.489, 21.103], [8.246, 6.553, 17.965], [1.294, 1.567, 24.991], [1.094, 8.884, 18.695], [9.754, 8.187, 18.06], [7.12, 8.455, 16.085], [3.741, 5.062, 24.935], [8.987, 1.558, 24.936], [0.043, 7.112, 16.571], [5.727, 3.272, 19.218], [2.85, 0.673, 14.226], [1.522, 5.299, 15.074], [10.495, 6.584, 19.209], [3.238, 8.284, 14.233], [10.094, 1.078, 17.526], [6.892, 10.029, 15.253], [0.53, 4.019, 18.831], [7.375, 0.947, 16.236], [8.644, 1.625, 18.475], [7.726, 9.871, 13.785], [9.751, 9.911, 16.906], [0.12, 6.964, 14.3], [2.29, 9.644, 14.89], [7.749, 0.008, 20.141], [5.224, 1.723, 21.295], [5.855, 6.176, 16.659], [5.032, 9.831, 15.282], [2.554, 5.046, 21.002], [3.071, 3.14, 15.235], [6.375, 0.663, 19.026], [0.608, 1.592, 21.228], [9.663, 2.676, 12.012], [8.056, 3.911, 17.502], [5.83, 1.45, 14.122], [1.643, 5.774, 17.351], [6.591, 7.437, 18.129], [0.066, 2.822, 13.406]]}, "structure_after_r2SCAN": {"cell_angstrom": [10.5, 10.5, 30.0], "elements": "Si O O Si Si Si Si O O Si Si O Si O O O O O O Si O O Si O O O O Si O Si O Si O O O O O O Si O O O Si O Si O Si Si O Si O Si Si O O Si O O O O O O O Si O Si O O O O O O O O O Hf Hf Hf O O O Hf O Hf O Hf O Hf Hf Hf O O O Hf O O Hf Hf O O Hf Hf O O O Hf O O Hf O O Hf O O O O O Hf Hf O O Hf O O Hf O O Hf Hf O O O O O O O O O O O Hf O O O O O O O O O Mo Mo O O O O O Dy Mo Mo O O O O O O O Mo O O Dy Mo O", "tags": "00011000001101010111011001100101111101110100111110001101111001001010101012121222221222212211211211212121112211121121212211221222211121121121112211111111111111111111111111111", "positions_angstrom": [[0.76, 0.581, 5.7], [4.452, 4.374, 7.866], [8.65, 3.185, 6.589], [3.973, 3.334, 11.867], [10.069, 4.714, 10.274], [4.683, 7.5, 6.4], [5.706, 1.906, 5.793], [0.191, 9.733, 6.407], [2.17, 0.05, 5.048], [8.631, 1.666, 6.0], [6.306, 7.168, 10.396], [4.735, 6.964, 10.101], [9.533, 9.768, 7.55], [4.499, 5.076, 15.172], [4.379, 6.017, 5.787], [0.545, 3.488, 10.816], [1.183, 1.844, 6.626], [1.74, 0.189, 10.522], [8.865, 6.343, 13.564], [6.528, 1.862, 12.626], [5.341, 3.475, 5.528], [5.728, 10.164, 9.116], [7.405, 6.498, 13.07], [3.704, 10.429, 7.303], [3.813, 7.754, 7.756], [4.217, 10.044, 11.259], [0.092, 6.239, 10.306], [9.352, 4.511, 7.193], [2.787, 3.875, 5.89], [3.164, 4.257, 14.559], [4.206, 8.718, 5.409], [5.284, 4.446, 16.504], [10.191, 10.023, 8.994], [6.203, 6.874, 13.99], [8.916, 4.3, 11.37], [6.539, 0.769, 11.423], [7.197, 1.58, 5.25], [6.525, 8.65, 11.025], [3.257, 4.292, 8.962], [6.941, 6.225, 11.567], [8.646, 0.603, 7.243], [3.86, 3.979, 10.406], [1.56, 3.396, 6.837], [2.054, 3.38, 8.382], [3.372, 7.168, 9.221], [8.087, 8.396, 18.615], [0.989, 7.406, 11.057], [3.194, 0.737, 10.813], [2.233, 7.931, 10.083], [7.62, 7.162, 7.548], [9.89, 1.242, 5.007], [4.726, 0.668, 8.333], [5.768, 10.038, 10.744], [3.193, 1.914, 11.91], [8.622, 8.436, 7.545], [0.207, 10.206, 10.503], [7.167, 6.868, 9.071], [3.838, 1.393, 9.461], [3.285, 4.304, 12.957], [9.582, 4.357, 8.789], [0.354, 4.46, 6.558], [10.57, 8.765, 11.216], [4.675, 0.869, 5.073], [4.265, 4.461, 6.242], [9.914, 0.922, 11.272], [3.661, 10.243, 5.678], [2.627, 5.765, 8.985], [8.454, 5.859, 6.964], [1.384, 6.85, 12.486], [5.608, 1.663, 7.41], [5.542, 3.1, 12.231], [6.298, 7.531, 6.661], [0.915, 8.849, 14.539], [6.928, 1.051, 24.99], [1.449, 0.605, 18.708], [5.49, 1.05, 23.465], [5.068, 7.298, 15.634], [10.746, 4.545, 23.46], [6.602, 9.799, 23.178], [9.373, 4.544, 24.929], [4.077, 6.305, 22.985], [10.74, 1.049, 23.462], [8.493, 3.92, 20.376], [5.488, 8.051, 23.47], [4.074, 9.803, 22.982], [8.076, 9.798, 24.562], [9.335, 2.79, 22.977], [4.792, 0.946, 19.507], [8.078, 6.298, 24.563], [8.079, 2.795, 24.56], [6.024, 3.052, 16.187], [4.224, 4.377, 17.729], [4.117, 8.055, 24.942], [1.68, 2.922, 20.693], [5.51, 8.086, 17.644], [9.328, 6.3, 22.978], [1.673, 6.147, 20.919], [3.478, 8.167, 18.412], [1.676, 8.05, 24.99], [0.502, 4.529, 21.308], [2.826, 6.3, 24.567], [7.243, 1.986, 17.639], [6.611, 2.798, 23.169], [2.897, 9.426, 16.679], [9.961, 9.476, 19.806], [7.113, 2.769, 21.138], [1.362, 2.797, 23.17], [6.934, 4.546, 24.99], [4.522, 4.4, 19.83], [3.27, 6.403, 19.458], [4.977, 1.022, 17.404], [2.827, 2.797, 24.564], [8.064, 2.361, 12.761], [1.136, 8.029, 21.366], [1.355, 6.299, 23.176], [10.961, 1.618, 16.262], [1.353, 9.801, 23.176], [9.574, 4.393, 18.919], [2.823, 9.801, 24.566], [9.369, 8.05, 24.933], [5.773, 4.323, 21.329], [4.661, 1.306, 15.476], [4.118, 1.05, 24.939], [4.084, 2.796, 22.981], [1.461, 9.795, 20.462], [6.603, 6.3, 23.179], [1.682, 4.547, 24.99], [10.74, 8.05, 23.462], [5.494, 4.547, 23.466], [3.438, 6.882, 16.823], [7.354, 8.904, 21.003], [6.223, 6.192, 19.406], [9.325, 9.8, 22.976], [3.523, 2.498, 19.79], [3.578, 9.781, 19.776], [6.929, 8.049, 24.993], [8.316, 1.031, 21.084], [8.669, 6.105, 18.021], [1.676, 1.053, 24.991], [1.545, 8.406, 18.769], [10.192, 7.761, 18.144], [7.618, 8.037, 16.084], [4.122, 4.548, 24.935], [9.368, 1.044, 24.935], [0.462, 6.754, 16.615], [6.144, 2.798, 19.22], [3.173, 0.287, 14.317], [1.854, 4.971, 15.156], [10.967, 6.096, 19.201], [3.489, 7.837, 14.371], [10.58, 0.626, 17.577], [7.276, 9.575, 15.25], [0.931, 3.503, 18.865], [7.703, 0.571, 16.146], [9.073, 1.157, 18.443], [8.008, 9.474, 13.722], [10.218, 9.47, 16.959], [0.412, 6.592, 14.359], [2.566, 9.247, 14.946], [8.172, -0.432, 20.108], [5.646, 1.224, 21.279], [6.257, 5.771, 16.687], [5.44, 9.413, 15.246], [2.957, 4.529, 21.049], [3.423, 2.799, 15.19], [6.802, 0.225, 18.986], [0.998, 1.09, 21.256], [9.77, 2.647, 12.012], [8.497, 3.479, 17.55], [6.021, 1.22, 14.014], [1.996, 5.341, 17.43], [7.034, 7.007, 18.129], [0.153, 2.83, 13.417]]}, "notes_on_the_results": {"known_limit": "Where our DFT code holds a lanthanide's 4f shell in the core, it uses pslibrary's PAW files with an added f projector. That projector was set by agreement with VASP, so a repeat in VASP isn't wholly independent. "}, "run_times": ["melt and quench of 2 cells with the learned potential PET-MAD, 64 runs (173 atoms): 3,286 to 8,444 s each on 4 vCPUs (AMD EPYC, Intel Xeon).", "r²SCAN relaxation in our DFT code, 126 runs (173 atoms): 131 to 970 s each on 16 vCPUs (AMD EPYC, Intel Xeon).", "HSE06 single point in our DFT code, 4 runs (173 atoms): 811 to 1,374 s each on 16 vCPUs (AMD EPYC, Intel Xeon)."]}